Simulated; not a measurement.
{"formula": "Mo2Co3Ir3", "space_group": "Amm2", "property": "Bader charges", "method": {"name": "r²SCAN, with Bader's analysis of the density", "program": "our DFT code", "known_error": "In our tests on over 100 crystals, our DFT code's and VASP's mean charges of an element differed by 0.01 e in the median, and by about 0.3 e at most, in perchlorates, where our DFT code's match a calculation with all the electrons."}, "notes": ["A Bader charge is not an oxidation state: in a salt it's usually smaller, and in an alloy it also counts how the atoms share the space.", "Our own script averages the atoms' charges, and gives any maximum of the density on a bond between two like atoms of a non-metal or metalloid to those atoms.", "Electrons between the atoms, as in an electride, count as an atom's unless the density has a maximum there.", "The values leave out spin–orbit coupling.", "The remaining notes are on the crystal's structure and ground state.", "r²SCAN puts the magnetic metals Cr, Fe and Co too low in energy beside many of their compounds, so one that has been made can seem unstable, most of all where that element is among its competing phases.", "r²SCAN can give a metal moments that are too large, or that the real one lacks, and can choose the wrong order."], "values": {"mean_charges_e": {"Mo": 0.97, "Co": 0.06, "Ir": -0.71}, "mean_basin_volumes_Å3": {"Mo": 12.4, "Co": 10.9, "Ir": 16.0}}, "structure": {"cell": {"a": 4.289, "b": 5.391, "c": 9.15}, "sites": [["Mo", "2a", 0, 0, 0], ["Mo", "2b", 0.5, 0, 0.3319], ["Co", "2a", 0, 0, 0.4942], ["Co", "4e", 0.5, 0.2436, 0.576], ["Ir", "2b", 0.5, 0, 0.8295], ["Ir", "4d", 0, 0.247, 0.7398]], "relaxed_in": "r²SCAN", "starting_structure": "a calculated one from the Open Quantum Materials Database"}, "ground_state": {"method": "r²SCAN", "program": "our DFT code", "energy_above_hull_meV_per_atom": 81, "magnetic_order": "antiferromagnetic"}, "run_times": {"this_property": ["Our DFT code, r²SCAN single point with Bader charges (16 atoms, 432 k-points, spin-polarised): 5.1 min on 16 vCPUs (Intel Xeon)."]}}